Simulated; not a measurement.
{"formula": "TlInTe2", "space_group": "I4/mcm", "property": "an insulator's quasiparticle gap, as photoemission measures it", "method": {"name": "G₀W₀, starting from the crystal as relaxed in r²SCAN+rVV10", "program": "dft", "settings": {"start": "PBE"}, "as_run": ["G₀W₀ from PBE, by the DFT code, on the structure that r²SCAN+rVV10 relaxed in the DFT code, with the screening's full dependence on frequency and without spin–orbit coupling or phonons."], "by_quantity": ["band gap, least direct gap: G₀W₀ from PBE"], "in_general": "One step of many-body perturbation theory corrects a starting functional's band edges for screened exchange and correlation. Excitons, phonons and spin–orbit coupling, which usually lower absorption edges, are left out. Started from r²SCAN it averaged 0.1 eV above 24 simple solids' measured gaps, and started from HSE06 0.3, scattering by 0.2. From r²SCAN, shallow filled d levels left gaps too narrow, by 1.4 eV in CuCl and 0.5 in ZnO, probably partly because our basis is incomplete. The DFT code calculates the quasiparticle levels. Our own scripts extrapolate them in plane waves and k-points, interpolate the corrections onto the crystal's denser bands, and for heavy atoms may estimate spin–orbit coupling from its effect in r²SCAN.", "caveats": ["One step of GW depends on its start. From PBE it usually leaves gaps too narrow, most with shallow filled d levels, or where it more than doubles PBE's gap."]}, "notes": ["G₀W₀ from PBE, by the DFT code, on the structure that r²SCAN+rVV10 relaxed in the DFT code, with the screening's full dependence on frequency and without spin–orbit coupling or phonons."], "caution": "Some of these results are doubtful; see the notes after them.", "values": {"band_gap_by_G₀W₀_from_PBE_in_eV": 1.01, "least_direct_gap_by_G₀W₀_from_PBE_in_eV": 1.22, "excess_of_the_least_direct_gap_over_the_band_gap_by_G₀W₀_from_PBE_in_eV": 0.21}, "structure": {"cell": {"a": 8.525, "c": 7.22}, "sites": [["Tl", "4a", 0, 0, 0.25], ["In", "4b", 0, 0.5, 0.25], ["Te", "8h", 0.1803, 0.6803, 0]], "relaxed_in": "r²SCAN+rVV10", "starting_structure": "a measured one from the Crystallography Open Database"}, "notes_on_the_results": {"notes": ["Band gap by G₀W₀: 1.01 eV, indirect, from the zone-boundary point k = (1, 0, 0) to a point near k = (0.5, 0.5, 0.26). The least direct gap is 1.22 eV, at a point near k = (1, 0, 0.11). Here k is in the reciprocal axes of the conventional cell.", "In PBE, G₀W₀'s two edge states lie 0.45 eV apart. With bare exact exchange in place of PBE's exchange and correlation they would lie 4.7 eV apart, so screening takes back 3.7 eV. The quasiparticles' weights Z are 0.76 at the top and 0.78 at the bottom.", "Convergence: 64 k-points, with the screening and the empty bands cut off at 100 eV, give an unconverged 0.97 eV. Extrapolating the mesh, from 32 and 64 points, changes that by −0.02 eV. Extrapolating the basis, by runs with harder PAW files and cutoffs of up to 260 eV on a coarser mesh, and by a remainder that is fitted to higher cutoffs in small cells, changes it by +0.06 eV. An edge lies between the mesh's points, where the correction is interpolated. The numerical error is about ±0.08 eV, mostly from interpolating between the mesh's k-points.", "Spin–orbit coupling narrows r²SCAN's gap by 0.09 eV."], "on_the_method": {"caveats": ["An edge lies between the mesh's points, where the correction is interpolated. The numerical error is about ±0.08 eV, mostly from interpolating between the mesh's k-points."], "uncertainty_of_the_calculation": {"band gap": "0.08 eV"}}}, "run_times": {"this_calculation": ["G₀W₀@PBE quasiparticle energies with their ground state, 4 runs (8 atoms): from 59 s (4 k-points, 654 bands, 100 eV screening cutoff) to 7.1 min (4 k-points, 1,337 bands, 165 eV screening cutoff) on 4 vCPUs (AMD EPYC), summing to 14 min.", "G₀W₀@PBE quasiparticle energies with their ground state, 2 runs (8 atoms): 4.9 min (4 k-points, 2,571 bands, 260 eV screening cutoff) and 6.2 min (4×4×4 k-mesh, 654 bands, 100 eV screening cutoff) on 16 vCPUs (AMD EPYC).", "r²SCAN single point, 2 runs (8 atoms): 7 s (32 k-points) and 12 s (144 k-points) on 4 vCPUs (Intel Xeon).", "r²SCAN single point with band energies, 7 runs (8 atoms, 5×5×5 k-mesh): from 8 s (bands at 10 k-points) to 21 s (bands at 60 k-points) on 4 vCPUs (Intel Xeon), summing to 71 s.", "r²SCAN+SOC single point with band energies (8 atoms, 4×4×4 k-mesh, with a search for the band edges over many further k-points): 2.4 min on 16 vCPUs (Intel Xeon).", "Together these used 4.6 vCPU-hours."]}}